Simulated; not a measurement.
{"formula": "C14H18N2O", "space_group": "P-1", "property": "band gap", "method": {"name": "HSE06, without phonons or spin–orbit coupling, but for the values that name the coupling", "program": "dft", "known_error": ""}, "notes": ["HSE06's band edges were sought on its k-mesh, at points where the ground state's bands lie at or near their edges, and where its own levels pointed to a narrower gap. So a place that symmetry doesn't fix is usually taken from those bands, and is only rough.", "Coordinates of k are in the reciprocal axes of the conventional cell."], "values": {"band_gap_eV": 3.7, "gap_type": "indirect, but nearly direct", "valence_top_at": "zone-boundary point k = (0.5, −0.5, 0)", "conduction_bottom_at": "near k = (0.4, 0.14, −0.09)", "least_direct_gap_eV": 3.72, "least_direct_gap_at": "near k = (−0.48, 0.73, 0.19)", "band_gap_with_spin_orbit_eV": 3.7}, "structure": {"cell": {"a": 4.506, "b": 10.692, "c": 12.555, "alpha": 94.95, "beta": 93.28, "gamma": 103.3}, "sites": [["C", "2i", -0.0085, 0.1827, 0.4005], ["C", "2i", 0.0498, 0.3623, 0.8741], ["C", "2i", 0.0948, 0.7095, 0.035], ["C", "2i", 0.0856, 0.8516, 0.05], ["C", "2i", 0.107, 0.7006, 0.2345], ["C", "2i", 0.0995, 0.8431, 0.2514], ["C", "2i", 0.1958, 0.7401, 0.6477], ["C", "2i", 0.2504, 0.6325, 0.5876], ["C", "2i", 0.2376, 0.9167, 0.1588], ["C", "2i", 0.2687, 0.9043, 0.3574], ["C", "2i", 0.3169, 0.7689, 0.7545], ["C", "2i", 0.4224, 0.5554, 0.6332], ["C", "2i", 0.453, 0.4135, 0.2613], ["C", "2i", 0.506, 0.3062, 0.2011], ["H", "2i", 0.0002, 0.3506, 0.7006], ["H", "2i", 0.0173, 0.3358, 0.0429], ["H", "2i", 0.04, 0.4639, 0.8848], ["H", "2i", 0.1376, 0.1483, 0.7455], ["H", "2i", 0.1536, 0.1406, 0.9565], ["H", "2i", 0.1086, 0.2186, 0.4798], ["H", "2i", 0.157, 0.6103, 0.5046], ["H", "2i", 0.2151, 1.0163, 0.1704], ["H", "2i", 0.1969, 0.9035, -0.0141], ["H", "2i", 0.2937, 0.3624, 0.8764], ["H", "2i", 0.3337, 0.7025, 0.0342], ["H", "2i", 0.2685, 0.8507, 0.8013], ["H", "2i", 0.3463, 0.6938, 0.2399], ["H", "2i", 0.3358, 0.0596, 0.4725], ["H", "2i", 0.3135, 0.472, 0.2265], ["H", "2i", 0.4098, 0.2816, 0.1189], ["H", "2i", 0.4833, 0.9198, 0.1619], ["H", "2i", 0.4612, 0.4711, 0.5867], ["O", "2i", 0.4545, 0.8555, 0.4056], ["N", "2i", 0.0223, 0.0771, 0.3503], ["N", "2i", 0.2138, 0.0163, 0.401]], "relaxed_in": "r²SCAN+rVV10", "starting_structure": "a measured one from the Crystallography Open Database"}, "ground_state": {"method": "r²SCAN+rVV10", "program": "dft", "energy_above_hull_meV_per_atom": 147, "band_gap_eV": 2.94, "magnetic_order": "none"}, "notes_on_the_results": {"notes": ["At their nearest, the two edges' k-points lie 0.30 Å⁻¹ apart.", "Spin–orbit coupling doesn't change the gap in r²SCAN on this structure, and so is taken not to change HSE06's.", "The remaining notes are on the crystal's structure and ground state.", "Its volume ends 8% smaller than in the measured structure from which it began. The calculation leaves out thermal and zero-point expansion."]}, "run_times": {"this_property": ["HSE06 single point with band energies (70 atoms, 20 k-points, bands at 8 k-points): 46 s on 32 vCPUs (Intel Xeon).", "r²SCAN single point, 2 runs (70 atoms): 11 s (20 k-points) and 13 s (81 k-points) on 16 vCPUs.", "r²SCAN single point with band energies, 3 runs (70 atoms, 20 k-points): from 16 s (bands at 102 k-points) to 31 s (bands at 60 k-points) on 16 vCPUs, summing to 72 s.", "r²SCAN+SOC single point with band energies (70 atoms, 20 k-points, with a search for the band edges over many further k-points): 55 s on 16 vCPUs (Intel Xeon).", "Together these used 65 vCPU-minutes.", "Of these, the runs added for a study of the band edges with spin–orbit coupling (methods run: r²SCAN, r²SCAN+SOC) used 40 vCPU-minutes.", "A calculation may also rest on runs that weren't added for it."]}}